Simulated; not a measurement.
{"formula": "GeO", "space_group": "Pmn2_1", "property": "lattice thermal conductivity", "of": {"temperature_K": 600}, "method": {"name": "the phonons' Boltzmann equation with three-phonon, four-phonon and isotope scattering, and wave-like tunnelling between branches, on forces from r²SCAN+rVV10", "program": "The DFT code, phono3py 4.13 and FourPhonon 1.3, with our own scripts for the force constants", "known_error": "In our test of r²SCAN+rVV10 near 300 K on 14 crystals of layers or chains, and none of molecules, it was typically a factor of 1.4 from the measured value, and mostly too high."}, "notes": ["The conductivity is a mean over directions, for the perfect lattice as it is at 0 K, whether or not that survives to this temperature.", "The force constants were fitted to the forces in 192 randomly displaced supercells, with Born charges found by perturbation theory with r²SCAN.", "Across weak bonds the value is the least sure: in three layered crystals, other random supercells moved it by 11 to 24%, and the ratio of the best direction to the worst by up to 37%.", "The strongest bonds set the cubic forces' share, which says little of a loosely held atom.", "The carriers' medians are weighted by the heat that each mode carries, and that of the free path needn't be the product of the other two. These medians follow whichever modes still carry the heat, so more scattering can raise them.", "The carriers' speed along a direction is only its part that way, and the figures that name no direction are of the mean.", "Branches are counted from the lowest at each wavevector.", "The phonons' mesh has 3,549 wavevectors, and a listed mode's share of the heat is that of all its equivalent wavevectors together. The modes nearest Γ also stand for the longer waves that the mesh misses, so their shares, and those of the lowest frequencies, depend on the mesh. The four-phonon rates are sampled at random, so the lifetime and share of a mode that is scattered mostly that way can be far off.", "Tunnelling between branches is in the conductivity, and is left out of the shares of the heat and of the medians.", "Wavevectors q are in the reciprocal axes of the conventional cell.", "The remaining notes are on the crystal's structure and ground state.", "The gap in r²SCAN+rVV10 is typically 20 to 30% too narrow, by our tests."], "caution": "Some of these results are doubtful; see the notes after them.", "structure": {"cell": {"a": 2.962, "b": 4.49, "c": 4.608}, "sites": [["Ge", "2a", 0, 0.2353, 0], ["O", "2a", 0, 0.988, 0.3402]], "relaxed_in": "r²SCAN+rVV10", "starting_structure": "a calculated one from the Alexandria database"}, "values": {"conductivity_W_per_m_K": 5.7, "conductivity_by_axis_W_per_m_K": {"a": 11, "b": 1.5, "c": 5.1}, "isotopically_pure_conductivity_W_per_m_K": 5.8, "conductivity_in_100_nm_grains_W_per_m_K": 4.2, "conductivity_by_axis_within_one_100_nm_grain_W_per_m_K": {"a": 8.1, "b": 1.1, "c": 3.4}, "frequency_below_which_heat_is_carried_in_100_nm_grains_cm-1": {"50%": 77, "90%": 226}, "percent_of_heat_by_the_lowest_three_branches_in_100_nm_grains": 77, "lattice_thermal_diffusivity_mm2_per_s": 2.2, "isochoric_heat_capacity_MJ_per_m3_K": 2.56, "heat_carriers": {"median_free_path_nm": 18, "median_speed_km_per_s": 2.8, "median_lifetime_ps": 6.2, "percent_of_heat_capacity_that_carries_half_the_heat": 1.7}, "heat_carriers_along_the_best_direction": {"median_speed_km_per_s": 2.6, "median_lifetime_ps": 3.9, "percent_of_heat_capacity_that_carries_half_the_heat": 1.7}, "heat_carriers_along_the_worst_direction": {"median_speed_km_per_s": 1.3, "median_lifetime_ps": 14, "percent_of_heat_capacity_that_carries_half_the_heat": 0.41}, "frequency_below_which_heat_is_carried_cm-1": {"50%": 58, "90%": 187}, "percent_of_heat_by_frequency_cm-1": {"0 to 50": 45, "50 to 100": 29, "100 to 150": 12, "150 to 200": 5, "200 to 250": 3, "250 to 300": 0, "300 to 350": 2, "over 350": 4}, "percent_of_heat_by_branch": {"1": 20, "2": 26, "3": 36, "4": 4, "5": 5, "6": 1, "7 to 12": 6}, "modes_that_carry_the_most_heat": [{"branch": 3, "at": "q = (1/21, 1/13, 0)", "equivalent_wavevectors": 4, "frequency_cm-1": 32, "speed_km_per_s": 5.3, "lifetime_ps": 50, "percent_of_heat": 3.4}, {"branch": 3, "at": "q = (1/21, 0, 0)", "equivalent_wavevectors": 2, "frequency_cm-1": 31, "speed_km_per_s": 5.6, "lifetime_ps": 59, "percent_of_heat": 2.5}, {"branch": 3, "at": "q = (0, 0, 1/13)", "equivalent_wavevectors": 2, "frequency_cm-1": 25, "speed_km_per_s": 4.3, "lifetime_ps": 89, "percent_of_heat": 2.3}, {"branch": 2, "at": "q = (0, 1/13, 1/13)", "equivalent_wavevectors": 4, "frequency_cm-1": 21, "speed_km_per_s": 3.1, "lifetime_ps": 94, "percent_of_heat": 2.2}, {"branch": 3, "at": "q = (1/21, 1/13, 1/13)", "equivalent_wavevectors": 8, "frequency_cm-1": 44, "speed_km_per_s": 4.9, "lifetime_ps": 18, "percent_of_heat": 1.8}, {"branch": 3, "at": "q = (0, 1/13, 1/13)", "equivalent_wavevectors": 4, "frequency_cm-1": 29, "speed_km_per_s": 3.9, "lifetime_ps": 46, "percent_of_heat": 1.7}, {"branch": 2, "at": "q = (0, 0, 1/13)", "equivalent_wavevectors": 2, "frequency_cm-1": 19, "speed_km_per_s": 3.3, "lifetime_ps": 100, "percent_of_heat": 1.6}, {"branch": 2, "at": "q = (1/21, 0, 0)", "equivalent_wavevectors": 2, "frequency_cm-1": 18, "speed_km_per_s": 3.4, "lifetime_ps": 93, "percent_of_heat": 1.4}], "heat_capacity_weighted_anharmonic_linewidth_percent_of_frequency": 4.8, "cubic_forces_at_classical_thermal_displacements_percent_of_harmonic": 25, "four_phonon_percent_of_heat_carrying_phonons_scattering": 23, "tunnelling_percent_of_conductivity": 3}, "ground_state": {"method": "r²SCAN+rVV10", "program": "dft", "energy_above_hull_meV_per_atom": 212, "magnetic_order": "none"}, "notes_on_the_results": {"notes": ["The conductivity would be 37% higher without four-phonon scattering, and 9% lower in the relaxation-time approximation.", "Our own correction for the longest sound waves, which phono3py's mesh samples poorly, gives 9% of the conductivity.", "The grains' walls are taken to scatter every phonon. The conductivity in grains includes 0.15 W/(m K) of tunnelling, which was calculated again with the walls' scattering added to the modes' widths. The values by axis within one grain include tunnelling.", "By the fitted force constants, the lowest optical mode at Γ is 107 cm⁻¹, with 76% of its kinetic energy on O and 24% on Ge; and the lowest mode of the waves that double the cell, at q = (0, 1/2, 0), is 36 cm⁻¹, moving the atoms mostly along a, with 83% of its kinetic energy on Ge and 17% on O. Under 40 cm⁻¹ the fit can be off by tens of cm⁻¹, and can hide a weak instability. A mode can be low because its atoms are heavy, so these shares needn't show which atom is held most loosely.", "At 600 K its phonons are strongly damped. Heat then also shifts their frequencies, which is left out, and can change the value by a third or more.", "A separate calculation of its harmonic spectrum, by frozen waves, found no imaginary mode at its own wavevectors.", "The remaining notes are on the crystal's structure and ground state.", "Another structure of this formula, one built by analogy with a form of PbO, in space group Pca2_1, lies 42 meV per atom below the crystal."]}, "run_times": {"this_property": ["Drawing of randomly displaced supercells: 2 s on 4 vCPUs (AMD EPYC).", "r²SCAN+rVV10 single point, 64 runs: from 5 s (28 atoms, 16 k-points) to 11 s (32 atoms, 18 k-points) on 16 vCPUs, summing to 8.4 min.", "r²SCAN+rVV10 single point, 132 runs: from 7 s (16 atoms, 18 k-points) to 18 s (28 atoms, 12 k-points) on 4 vCPUs (AMD EPYC), summing to 27 min.", "r²SCAN DFPT permittivity and Born charges with their ground state (4 atoms, 240 k-points, further k-points of its own for the field's response): 29 s on 4 vCPUs (AMD EPYC).", "phono3py and FourPhonon, phonon Boltzmann transport with three-phonon scattering and randomly sampled four-phonon processes, after a fit of force constants to given forces (4 atoms, 3,549 three-phonon q-points): 6.5 min on 16 vCPUs (AMD EPYC).", "Together these used 5.8 vCPU-hours."]}}